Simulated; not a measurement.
{"formula": "Ba2Pt4Zn3Sn", "space_group": "P-4m2", "property": "electric field gradients and quadrupole couplings", "method": {"name": "r²SCAN", "program": "dft", "known_error": "These runs use's own PAW data, which differ from the ground state's."}, "notes": ["The gradients are for atoms at rest. Vzz is the tensor's principal value of largest size. A coupling is the size of eQVzz/h, for the isotope's tabulated quadrupole moment Q (Stone, IAEA, INDC(NDS)-0833, 2021). A site's number counts its element's sites in the structure's order.", "Spin–orbit coupling is left out, which can move the gradients at and beside Pt and Sn. In our tests it moved some heavy elements' by next to nothing, and Bi's in Bi₂Se₃ by over half."], "caution": "Some of these results are doubtful; see the notes after them.", "values": {"sites": {"Ba": {"Vzz_1e21_V_per_m2": -2.36, "asymmetry": 0.56, "isotope": "137Ba", "quadrupole_coupling_size_MHz": 13.5, "highest_NQR_line_MHz": 7.09}, "Pt1": {"Vzz_1e21_V_per_m2": 20.0, "asymmetry": 0.0, "Vzz_axis": "along c"}, "Pt2": {"Vzz_1e21_V_per_m2": 21.9, "asymmetry": 0.0, "Vzz_axis": "along c"}, "Pt3": {"Vzz_1e21_V_per_m2": 15.7, "asymmetry": 0.81, "Vzz_axis": "at right angles to c"}, "Zn1": {"Vzz_1e21_V_per_m2": 2.26, "asymmetry": 0.0, "isotope": "67Zn", "quadrupole_coupling_size_MHz": 6.68, "highest_NQR_line_MHz": 2.0}, "Zn2": {"Vzz_1e21_V_per_m2": -4.51, "asymmetry": 0.07, "isotope": "67Zn", "quadrupole_coupling_size_MHz": 13.3, "highest_NQR_line_MHz": 3.99}, "Sn": {"Vzz_1e21_V_per_m2": -6.69, "asymmetry": 0.0}}}, "structure": {"cell": {"a": 4.489, "c": 10.684}, "sites": [["Ba", "2g", 0, 0.5, 0.2353], ["Pt", "1a", 0, 0, 0], ["Pt", "1b", 0.5, 0.5, 0], ["Pt", "2g", 0, 0.5, 0.6335], ["Zn", "1c", 0.5, 0.5, 0.5], ["Zn", "2g", 0, 0.5, 0.8789], ["Sn", "1d", 0, 0, 0.5]], "relaxed_in": "r²SCAN", "starting_structure": "a calculated one from the Alexandria database"}, "ground_state": {"method": "r²SCAN", "program": "dft", "energy_above_hull_meV_per_atom": 75, "magnetic_order": "none"}, "notes_on_the_results": {"notes": ["By Löwdin's projections in the DFT code, Pt1's d orbitals hold 9.28 electrons, and dxy + dx²−y² − (dxz + dyz)/2 − dz² is −0.08, with z along the axis of Vzz; Pt2's d orbitals hold 9.28 electrons, and dxy + dx²−y² − (dxz + dyz)/2 − dz² is −0.08, with z along the axis of Vzz; Pt3's d orbitals hold 9.22 electrons, and dxy + dx²−y² − (dxz + dyz)/2 − dz² is −0.07, with z along the axis of Vzz. These counts move charge from anions to cations, so they compare only between sites with like neighbours, and to about 0.03 electron. A positive imbalance makes Vzz more positive, but uneven p orbitals, which aren't counted, often outweigh it.", "The gradient at Pt1, Pt2 and Pt3 is what is left of large parts that cancel.", "At Ba, Zn1, Zn2 and Sn, a coarser mesh of k-points may change the gradient by up to a quarter, or by 0.04 × 10²¹ V/m² where it is small.", "We haven't compared a gradient at Pt1, Pt2 and Pt3 with measurement, so the known error doesn't cover it.", "Where the asymmetry is near 1, Vzz's sign and axis say little."]}, "run_times": {"this_property": ["r²SCAN single point with electric field gradients (10 atoms, 1,960 k-points): 96 s on 4 vCPUs (Intel Xeon).", "r²SCAN single point with electric field gradients on a coarser k-mesh as a check (10 atoms, 864 k-points): 81 s on 4 vCPUs (Intel Xeon).", "r²SCAN single point (10 atoms, 384 k-points): 50 s on 4 vCPUs (Intel Xeon).", "Together these used 15 vCPU-minutes."]}}